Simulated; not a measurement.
{"formula": "TiB2", "space_group": "P6/mmm", "property": "lattice thermal conductivity", "of": {"temperature_K": 300}, "method": {"name": "the phonons' Boltzmann equation with three-phonon, four-phonon and isotope scattering but none by electrons, and wave-like tunnelling between branches, on forces from r²SCAN", "program": "The DFT code, phono3py 4.13 and FourPhonon 1.3, with our own scripts for the force constants", "known_error": "In our test on six metals, against the lattice's part in published calculations that have the electrons' scattering, three came within 15% and three were about 2 to 4 times too high, and four carbides and nitrides that we checked for their high values were 4 to 9 times too high."}, "notes": ["The conductivity is a mean over directions, for the perfect lattice as it is at 0 K, whether or not that survives to this temperature.", "The force constants were fitted to the forces in 78 randomly displaced supercells, without the long-range forces of Born charges, which need a gap.", "In r²SCAN the crystal has no gap, or one of under 0.1 eV. Heat that electrons carry, which is most of a good metal's, is left out, and so is their scattering of phonons. In our test, InAs, InSb and black phosphorus, whose calculated gaps are under 0.1 eV, came within 13% of their measured conductivities. Cu, TiC and θ-TaN came within 15% of the lattice's part in published calculations that have that scattering, but W was 4 times as high. Al was about 2 to 3.5 times as high as published even without it.", "The strongest bonds set the cubic forces' share, which says little of a loosely held atom.", "The carriers' medians are weighted by the heat that each mode carries, and that of the free path needn't be the product of the other two. These medians follow whichever modes still carry the heat, so more scattering can raise them.", "Branches are counted from the lowest at each wavevector.", "The phonons' mesh has 6,137 wavevectors, and a listed mode's share of the heat is that of all its equivalent wavevectors together. The modes nearest Γ also stand for the longer waves that the mesh misses, so their shares, and those of the lowest frequencies, depend on the mesh.", "The grains' walls are taken to scatter every phonon.", "The heat capacity and the diffusivity too are the vibrations' alone.", "The supercells' electrons are smeared by 0.2 eV, which weakens any anomaly that comes from the Fermi surface.", "Wavevectors q are in the reciprocal axes of the conventional cell."], "caution": "Some of these results are doubtful; see the notes after them.", "values": {"conductivity_W_per_m_K": 140, "conductivity_by_axis_W_per_m_K": {"a": 150, "b": 150, "c": 120}, "isotopically_pure_conductivity_W_per_m_K": 160, "conductivity_in_100_nm_grains_W_per_m_K": 39, "lattice_thermal_diffusivity_mm2_per_s": 49, "isochoric_heat_capacity_MJ_per_m3_K": 2.83, "heat_carriers": {"median_free_path_nm": 480, "median_speed_km_per_s": 7.0, "median_lifetime_ps": 68, "percent_of_heat_capacity_that_carries_half_the_heat": 0.94}, "frequency_below_which_heat_is_carried_cm-1": {"50%": 151, "90%": 292}, "percent_of_heat_by_frequency_cm-1": {"0 to 100": 22, "100 to 200": 52, "200 to 300": 17, "300 to 400": 3, "400 to 500": 1, "500 to 600": 1, "over 600": 4}, "percent_of_heat_by_branch": {"1": 35, "2": 25, "3": 34, "4": 1, "5": 1, "6": 1, "7 to 9": 3}, "modes_that_carry_the_most_heat": [{"branch": 3, "at": "q = (1/19, 0, 0)", "equivalent_wavevectors": 6, "frequency_cm-1": 82, "speed_km_per_s": 12, "lifetime_ps": 210, "percent_of_heat": 6.3}, {"branch": 3, "at": "q = (1/19, 0, 1/17)", "equivalent_wavevectors": 12, "frequency_cm-1": 105, "speed_km_per_s": 11, "lifetime_ps": 85, "percent_of_heat": 3.8}, {"branch": 1, "at": "q = (1/19, 0, 1/17)", "equivalent_wavevectors": 12, "frequency_cm-1": 65, "speed_km_per_s": 7.0, "lifetime_ps": 200, "percent_of_heat": 3.5}, {"branch": 3, "at": "q = (0, 0, 1/17)", "equivalent_wavevectors": 2, "frequency_cm-1": 64, "speed_km_per_s": 10, "lifetime_ps": 320, "percent_of_heat": 2.4}, {"branch": 3, "at": "q = (1/19, 1/19, 1/17)", "equivalent_wavevectors": 12, "frequency_cm-1": 152, "speed_km_per_s": 11, "lifetime_ps": 72, "percent_of_heat": 2.3}, {"branch": 3, "at": "q = (1/19, 0, 2/17)", "equivalent_wavevectors": 12, "frequency_cm-1": 151, "speed_km_per_s": 10, "lifetime_ps": 76, "percent_of_heat": 2.1}, {"branch": 3, "at": "q = (2/19, 0, 1/17)", "equivalent_wavevectors": 12, "frequency_cm-1": 170, "speed_km_per_s": 10, "lifetime_ps": 70, "percent_of_heat": 2.0}, {"branch": 2, "at": "q = (1/19, 0, 1/17)", "equivalent_wavevectors": 12, "frequency_cm-1": 72, "speed_km_per_s": 7.8, "lifetime_ps": 86, "percent_of_heat": 1.8}], "heat_capacity_weighted_anharmonic_linewidth_percent_of_frequency": 0.33, "cubic_forces_at_classical_thermal_displacements_percent_of_harmonic": 11, "four_phonon_percent_of_heat_carrying_phonons_scattering": 1, "tunnelling_percent_of_conductivity": 0}, "measured": ["Measured: thermal conductivity 64.4 W/(m K) (AlB2 type).", "Measured: thermal conductivity 64.4 W/(m K) (300 K).", "Measured: thermal conductivity 65 W/(m K) (approximate value).", "Measured: thermal conductivity 64 W/(m K) (ceramic, monolithic, hot pressed, approximate value).", "Measured: thermal conductivity 64 W/(m K) (ceramic, hot-pressed monolithic, approximate value)."], "structure": {"cell": {"a": 3.025, "c": 3.222}, "sites": [["Ti", "1a", 0, 0, 0], ["B", "2d", "1/3", "2/3", 0.5]], "relaxed_in": "r²SCAN", "starting_structure": "a measured one from the Crystallography Open Database"}, "ground_state": {"method": "r²SCAN", "program": "dft", "energy_above_hull_meV_per_atom": 0, "magnetic_order": "none"}, "notes_on_the_results": {"notes": ["Its phonons live so long that scattering by electrons, which is left out, may well dominate. So the conductivity may be several times too high, and fall too fast with temperature.", "The conductivity would be 1% higher without four-phonon scattering, and 1% lower in the relaxation-time approximation.", "Our own correction for the longest sound waves, which phono3py's mesh samples poorly, gives 10% of the conductivity.", "A separate calculation of its harmonic spectrum, by frozen waves, found no imaginary mode at its own wavevectors."]}, "run_times": {"this_property": ["Drawing of randomly displaced supercells: 1 s on 4 vCPUs (AMD EPYC).", "r²SCAN single point, 74 runs: from 9 s (21 atoms, 96 k-points) to 37 s (30 atoms, 180 k-points) on 16 vCPUs, summing to 20 min.", "r²SCAN single point, 8 runs (18 atoms): from 17 s (96 k-points) to 28 s (108 k-points) on 4 vCPUs, summing to 3.0 min.", "phono3py and FourPhonon, phonon Boltzmann transport with three-phonon scattering and randomly sampled four-phonon processes, after a fit of force constants to given forces (3 atoms, 6,137 three-phonon q-points): 4.5 min on 16 vCPUs (AMD EPYC).", "Together these used 6.8 vCPU-hours."]}}